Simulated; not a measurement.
{"formula": "RbAg3HfSe4", "space_group": "P-43m", "property": "band gap", "method": {"name": "HSE06, without phonons or spin–orbit coupling, but for the values that name the coupling", "program": "dft", "known_error": "In our tests on nine compounds of Cu with an early transition metal, HSE06 was usually too wide, by 0.3 eV on average, and in two such oxides of Ag it was within 0.25."}, "notes": ["The change that spin–orbit coupling makes to the gap is from HSE06 made self-consistent with it."], "values": {"band_gap_eV": 2.11, "gap_type": "indirect", "valence_top_at": "R", "conduction_bottom_at": "Γ", "least_direct_gap_eV": 2.88, "least_direct_gap_at": "Γ", "band_gap_with_spin_orbit_eV": 2.07, "least_direct_gap_with_spin_orbit_eV": 2.85}, "structure": {"cell": {"a": 6.51}, "sites": [["Rb", "1a", 0, 0, 0], ["Ag", "3c", 0, 0.5, 0.5], ["Hf", "1b", 0.5, 0.5, 0.5], ["Se", "4e", 0.2782, 0.2782, 0.2782]], "relaxed_in": "r²SCAN+rVV10", "starting_structure": "a calculated one from the Open Quantum Materials Database"}, "ground_state": {"method": "r²SCAN+rVV10", "program": "dft", "energy_above_hull_meV_per_atom": 97, "band_gap_eV": 1.43, "band_gap_with_spin_orbit_eV": 1.41, "magnetic_order": "none"}, "run_times": {"this_property": ["HSE06 single point with band energies, 2 runs (9 atoms, bands at 1 k-point): 8 s (3×3×3 k-mesh) and 25 s (54 k-points) on 16 vCPUs.", "HSE06+SOC single point with band energies (9 atoms, 3×3×3 k-mesh, bands at 1 k-point): 68 s on 32 vCPUs (Intel Xeon).", "Together these used 45 vCPU-minutes."]}}